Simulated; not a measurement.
{"formula": "CuAgAuZn", "space_group": "F-43m", "property": "relaxed structure and formation energy", "method": {"name": "r²SCAN", "program": "dft", "known_error": "On alloys and other crystals with few anions or none in our tests, it missed measured formation enthalpies by 0.05 eV per atom and volumes by 1.5% on average. Its competing phases and elements may have used any of our builds. Put on one zero, their energies agreed within 0.13 meV per atom in nine of ten, but about one magnetic run in fifty ended in another state."}, "notes": ["A learned potential took the relaxation's first steps, and DFT finished it. No distortion of lower symmetry was looked for, except any that an order of spins or orbitals brings, so the crystal may be unstable against one.", "The values with spin–orbit coupling rest on a further run, with no atom moved. All the others leave it out.", "The hull is built from a list of measured and predicted phases of these elements, in the same method. Most of those were relaxed by a learned potential and then loosely by DFT, which in a few left the potential's cell as it was.", "In our tests the cohesive energies of 22 transition metals missed by 0.4 eV per atom on average, and a compound carries its elements' errors in proportion.", "The states at the Fermi level are averaged over about 0.1 eV.", "The formation energy is relative to fcc Cu, fcc Ag, fcc Au and hcp Zn.", "Our list of phases has no other structure of this formula, so none was compared."], "structure": {"cell": {"a": 6.203}, "sites": [["Cu", "4a", 0, 0, 0], ["Ag", "4c", 0.25, 0.25, 0.25], ["Au", "4d", 0.75, 0.75, 0.75], ["Zn", "4b", 0.5, 0.5, 0.5]], "relaxed_in": "r²SCAN", "before_relaxation": {"source": "a calculated one from the Alexandria database", "space_group": "F-43m", "cell": {"a": 6.3}, "sites": [["Cu", "4a", 0, 0, 0], ["Ag", "4c", 0.25, 0.25, 0.25], ["Au", "4d", 0.75, 0.75, 0.75], ["Zn", "4b", 0.5, 0.5, 0.5]]}}, "values": {"formation_energy_eV_per_atom": -0.087, "energy_above_hull_meV_per_atom": 40, "cohesive_energy_eV_per_atom": 3.0, "band_gap_eV": 0.0, "states_at_fermi_level_per_eV_per_atom": 0.27, "unenhanced_sommerfeld_coefficient_mJ_per_K2_per_mol_of_atoms": 0.63, "density_g_per_cm3": 12.07, "volume_Å3_per_atom": 14.91, "magnetic_order": "none", "formation_energy_with_spin_orbit_eV_per_atom": -0.094, "band_gap_with_spin_orbit_eV": 0.0, "states_at_fermi_level_with_spin_orbit_per_eV_per_atom": 0.27, "dimensions_of_bonding": 3, "is_polar": false, "nearest_neighbours_Å": {"Ag–Zn": 2.69, "Cu–Ag": 2.69, "Cu–Au": 2.69}, "neighbours": {"Cu": "4 Ag at 2.69 Å, 4 Au at 2.69 Å and 6 Zn at 3.10 Å", "Ag": "4 Cu at 2.69 Å, 4 Zn at 2.69 Å and 6 Au at 3.10 Å", "Au": "4 Cu at 2.69 Å, 4 Zn at 2.69 Å and 6 Ag at 3.10 Å", "Zn": "4 Ag at 2.69 Å, 4 Au at 2.69 Å and 6 Cu at 3.10 Å"}, "lowest_mixture_of_other_formulas": [{"formula": "AgAuZn", "space_group": "P6_3/mmc", "share_of_atoms": 0.75, "formation_energy_eV_per_atom": -0.169, "structure_is_by_analogy": true}, {"formula": "Cu", "share_of_atoms": 0.25}], "energy_above_that_mixture_meV_per_atom": 40}, "notes_on_the_results": {"notes": ["No lower state came from starting with parallel spins."]}, "run_times": {"relaxation_and_ground_state": ["The learned potential PET-MAD, first guess at the structure, which DFT may not use (4 atoms): 12 s on 4 vCPUs (AMD EPYC).", "r²SCAN single point, 4 runs (4 atoms): from 8 s (8×8×8 k-mesh, light settings) to 10 s (8×8×8 k-mesh, spin-polarised, light settings) on 4 vCPUs (Intel Xeon), summing to 37 s.", "r²SCAN relaxation, 2 runs (4 atoms): 5 s (9×9×9 k-mesh, 4 steps) and 13 s (15×15×15 k-mesh, 5 steps) on 4 vCPUs (Intel Xeon).", "r²SCAN single point with band energies (4 atoms, 9×9×9 k-mesh, bands at 132 k-points): 9 s on 4 vCPUs (Intel Xeon).", "r²SCAN single point with density of states (4 atoms, 13×13×13 k-mesh): 18 s on 4 vCPUs (Intel Xeon).", "r²SCAN+SOC single point with density of states (4 atoms, 13×13×13 k-mesh): 16 s on 16 vCPUs (Intel Xeon).", "Together these used 11 vCPU-minutes."]}}